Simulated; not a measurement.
{"property": "capture of carriers at a defect's level", "host": "diamond", "formula": "C", "space_group": "Fd-3m", "defect": "B on a site of C next to a vacancy of C", "symbol": "B_C–v_C", "level": "(-2/-3)", "series": ["Capture at the levels of B_C–v_C in diamond", "Capture at the (-2/-3) level of B_C in diamond, alone and with a neighbouring defect", "Capture at the (-2/-3) level of v_C in diamond, alone and with a neighbouring defect"], "method": "Every value is calculated by DFT, and not measured, in our plane-wave PAW DFT code. Each is under its method's name: the screened hybrid HSE06; DD-r²SCAN, which is r²SCAN with a share of 1/ε∞ = 0.173 of unscreened exact exchange; the middle-range hybrid HISS; or plain r²SCAN, whose gap is too narrow. The cell has 216 sites, on r²SCAN's lattice, with a shifted 2×2×2 k-mesh and smooth cutoffs centred on 390 eV (HSE06, DD-r²SCAN, HISS and r²SCAN). Each charge's start came from a search of many sites, shapes and spins in r²SCAN and HSE06, on an earlier build. HSE06 relaxed those starts. To find two states that a downhill path joins, one charge's structure is then given the other charge and relaxed. Each method relaxed both states at those spins, and followed each along the line through the minima, with closed shells kept unpolarised. Lower electronic states were searched for at both minima's structures, and not at the other points. The points take a looser SCF tolerance than the default, which moved a test's energy by under 0.2 meV. Where the carrier leaves its orbital on the defect, the difference of the two curves is extended as a straight line. Levels have Kumagai and Oba's correction (Phys. Rev. B 89, 195205), and count from that method's own band edges. Cross-sections follow Alkauskas, Yan and Van de Walle (Phys. Rev. B 90, 075202), on each method's anharmonic curves. All take HSE06's electron–phonon coupling with the bands within 26 meV of the edge, uncorrected for the cell's charge, and a point charge's Sommerfeld factor at HSE06's harmonic mean mass. That analysis is by our own code. There is no spin–orbit coupling, dispersion term, vibrational entropy or narrowing of the gap by vibrations.", "lab_check": {"result": "This kind missed most of the marks that were set before it was compared with measurements. Only its levels passed. The figures are HSE06's, mostly for Si, Ge and GaN, and no gate oxide or silicon nitride was checked.", "levels": "Passed in HSE06 and DD-r²SCAN, and missed in the other two. 55 of 57 were found, and missed by 0.13 eV on average (10% of the gap), and by up to 0.67. DD-r²SCAN's missed by 0.13, HISS's by 0.18 and r²SCAN's by 0.28. Differences within a host missed by 0.14 eV, which is 90% of their mean size, though those over 0.2 eV had the right sign in 93% of pairs. The only three in oxides (Ga₂O₃ and ZnO) were all about 0.4 eV too shallow (34 to 71% of their depth). HSE06's gaps of GaN and AlN are 8% too narrow, and the other hybrids' 5 to 16% too wide. Oxides' gaps may be further off.", "relaxation_energies": "Missed. 20 were too large by 0.17 eV on average (53% of the measured mean), as an offset and not a factor, and the other hybrids' were larger still. In GaN about 0.07 eV of that comes from how the measured ones are defined. Changes within a host were good to 28%, and those over 0.1 eV had the right sign in 96% of pairs. Ten phonon energies were 37% too low, largely as they leave out the ions beyond the cell.", "light": "Missed. All 16 energies were too low, by 0.45 eV on average (17%; DD-r²SCAN's missed by 12% and HISS's by 11%) and by up to 1.3 in ZnO, though changes over 0.2 eV within a host all had the right sign. Ten widths in GaN were within 11% on average, but their order was unreliable.", "cross_sections": "Missed badly. 30 of 44 got a value. The 16 that release under three times their relaxation energy were off by a median factor of 10, and by up to 10⁵. The other 14 were off by a median factor of about 6,000, and by up to 10¹⁰ or more, nearly all too low, as were all 7 at attractive centres.", "barriers": "Missed. The cross-sections' own had a value for only 11, which missed by 0.02 eV on average, or as much as their size. Of the 16 classical barriers on the curves, 8 were under 0.1 eV, and the rest were 0.12 to 2.3 eV. So a high barrier or a small cross-section here doesn't show that the real capture is slow."}, "known_error": "A random sample, of 69 levels of 25 defects, was repeated in HSE06 in a cell about twice as large, at one k-point. In gaps over 2 eV the levels moved by 0.3% of the gap on average, the relaxation energies by 1.5% of their mean and the barriers by 5% of theirs. In narrower gaps those were 1.3%, 7% and 27%, the last mostly in a few cases. Cross-sections typically moved under twofold, but at worst by over 10⁵ (in Ge). By the later, fuller set of those repeats, about one in nine distances between the minima, and one in seven Huang–Rhys factors, moved by 10% or more. Searching 26 crossings in all coordinates changed their barriers by about 20% of their mean, and lowered 5 by over 0.1 eV. In a small cell, VASP's HSE06 repeated 172 sums of the two relaxation energies to 0.3% of their mean in the wider gaps, and to 0.5% in the narrower. In one more it ended in another electronic state, and was 55% higher. A barrier that rests on an extended curve is rough. Searching 61 defects again, with three times the random moves, found a lower state at 7 of their 183 stable charges (4%).", "definitions": "Q is the mass-weighted distance along the straight line from the higher charge's minimum (x = 0) to the lower's (x = 1). A charge's relaxation energy is its energy at the other's structure above its own minimum. Its phonon energy is from the cell's curvature along Q about that minimum, and its Huang–Rhys factor counts the phonons in its relaxation. A barrier on the curves is the least classical energy at which the two states meet, with the carrier at its band's edge. Tunnelling or a crossing off the line can make a real activation energy far lower, and a repulsive centre's field adds to it. Marcus's is (released − λ)²/4λ, for the mean relaxation energy λ, where the two are within twofold. A capture is inverted if it releases more than the final charge's relaxation energy. Light's energies are vertical ones, between the level and that band's edge. They're given where they lie in the gap and both charges keep the carrier on the defect, and don't show that it glows. A width is at half height, for a Gaussian. It takes one vibration along the line for all those in the cell, and so is narrower than they would give wherever soft and stiff ones both take part. A cross-section is for direct capture by many phonons alone, into one final structure, and is the coefficient over √(3kT/m), with the density-of-states mass. It leaves out capture through excited or hydrogen-like states, other vibrations, Auger capture and light, so a real one can be far larger. The carrier is taken to be in its band, though many oxides trap holes by themselves. A host's atom between the sites, with an empty site beside it, has sometimes just swung aside by about 1 Å, with its bonds whole. A small v is a vacancy.", "notes_with_values_in_HSE06_unless_they_name_another_method": ["Some of these results are doubtful; see the notes after them."], "band_gap_eV": {"HSE06": 5.29, "DD-r²SCAN": 5.59, "HISS": 6.02, "r²SCAN": 4.36}, "level_above_valence_band_eV": {"HSE06": 5.13, "DD-r²SCAN": 5.3, "HISS": 5.62, "r²SCAN": 4.58}, "distance_between_the_minima_u½Å": {"HSE06": 0.68, "DD-r²SCAN": 0.63, "HISS": 0.63, "r²SCAN": 0.64}, "longest_move_of_an_atom_Å": {"HSE06": 0.14, "DD-r²SCAN": 0.13, "HISS": 0.13, "r²SCAN": 0.13}, "states": [{"charge": -2, "net_spin_μB": 1, "structure_in_HSE06": "One B lies on a 4-fold site of C, with 3 C at 1.58 to 1.62 Å. A 4-fold site of C is empty, 1.44 Å from the B.", "relaxation_energy_eV": {"HSE06": 0.2, "DD-r²SCAN": 0.21, "HISS": 0.22, "r²SCAN": 0.18}, "phonon_energy_meV": {"HSE06": 61, "DD-r²SCAN": 67, "HISS": 69, "r²SCAN": 62}, "Huang_Rhys_factor": {"HSE06": 3.3, "DD-r²SCAN": 3.1, "HISS": 3.2, "r²SCAN": 2.9}}, {"charge": -3, "net_spin_μB": 0, "structure_in_HSE06": "One B lies on a 4-fold site of C, with 3 C at 1.64 Å. A 4-fold site of C is empty, 1.30 Å from the B.", "relaxation_energy_eV": {"HSE06": 0.18, "DD-r²SCAN": 0.18, "HISS": 0.18, "r²SCAN": 0.17}, "phonon_energy_meV": {"HSE06": 58, "DD-r²SCAN": 60, "HISS": 61, "r²SCAN": 59}, "Huang_Rhys_factor": {"HSE06": 3.2, "DD-r²SCAN": 2.9, "HISS": 3.0, "r²SCAN": 2.9}}], "electron_capture": {"reaction": "B_C–v_C(-2) + e⁻ → B_C–v_C(-3)", "centre": "repulsive", "energy_released_eV": {"HSE06": 0.17, "DD-r²SCAN": 0.29, "HISS": 0.4, "r²SCAN": -0.23}, "barrier_rests_on_an_extended_curve_in": "r²SCAN", "barrier_on_the_curves_eV": {"HSE06": 0.0, "DD-r²SCAN": 0.02, "HISS": 0.09}, "Marcus's_barrier_eV": {"HSE06": 0.0, "DD-r²SCAN": 0.01, "HISS": 0.05, "r²SCAN": 0.23}, "emitted_light_eV": {"DD-r²SCAN": 0.11, "HISS": 0.21}, "absorbed_light_that_frees_the_carrier_eV": {"HSE06": 0.37, "DD-r²SCAN": 0.49, "HISS": 0.62}, "doubts_on_the_cross_section": "The coupling is that of one of several orbitals of nearly the same energy, so the carrier's own may differ. A point charge overstates the repulsion of so heavy or weakly screened a carrier.", "direct_multiphonon_cross_section_at_300_K_cm²": {"HSE06": 1.5e-21, "DD-r²SCAN": 1.3e-21, "HISS": 5.8e-22}, "its_range_among_the_hybrids_in_decades": 0.4, "in_HSE06": {"coupling_eV_per_u½Å": 0.028, "coupling_taken_at": "B_C–v_C(-3)", "Sommerfeld_factor_at_300_K": 1.8e-06, "coefficient_at_300_K_cm³_per_s": 2.5e-14, "cross_section_cm²": {"150 K": 2.9e-23, "450 K": 8.5e-21}, "its_activation_energy_near_300_K_eV": 0.12}}, "hole_capture": {"reaction": "B_C–v_C(-3) + h⁺ → B_C–v_C(-2)", "centre": "attractive", "energy_released_eV": {"HSE06": 5.13, "DD-r²SCAN": 5.3, "HISS": 5.62, "r²SCAN": 4.58}, "barrier_rests_on_an_extended_curve_in": "HSE06, DD-r²SCAN, HISS and r²SCAN", "barrier_on_the_curves_eV": {"HSE06": "over 2.5", "DD-r²SCAN": "over 2.5", "HISS": "over 2.5", "r²SCAN": "over 2.5"}, "Marcus's_barrier_eV": {"HSE06": "over 2.5", "DD-r²SCAN": "over 2.5", "HISS": "over 2.5", "r²SCAN": "over 2.5"}, "emitted_light_eV": {"HSE06": 4.93, "DD-r²SCAN": 5.09, "HISS": 5.4}, "its_width_at_0_K_eV": {"HSE06": 0.26, "DD-r²SCAN": 0.28, "HISS": 0.3}, "absorbed_light_that_frees_the_carrier_eV": {"DD-r²SCAN": 5.48, "HISS": 5.81}, "doubts_on_the_cross_section": "In HSE06 the capture releases over three times its relaxation energy, where one vibration gives far too little, and other routes usually take over. An attractive centre often captures much faster through its hydrogen-like states.", "direct_multiphonon_cross_section_at_300_K_cm²": {"HSE06": "under 1e-24", "DD-r²SCAN": "under 1e-24", "HISS": "under 1e-24", "r²SCAN": "under 1e-24"}, "in_HSE06": {"coupling_eV_per_u½Å": 0.073, "coupling_taken_at": "B_C–v_C(-2)", "Sommerfeld_factor_at_300_K": 48.0}}, "agreement_between_methods": {"the_level_lies": {"in the gap's upper half": "HSE06, DD-r²SCAN and HISS", "outside the gap": "r²SCAN"}, "the_lower_barrier_on_the_curves_is": {"the electron's": "HSE06, DD-r²SCAN, HISS and r²SCAN"}, "the_electron's_capture_is": {"not inverted": "HSE06 and r²SCAN", "inverted": "DD-r²SCAN and HISS"}, "the_hole's_capture_is": {"inverted": "HSE06, DD-r²SCAN, HISS and r²SCAN"}, "range_of_λ_among_the_hybrids_as_percent_of_its_mean": 5}, "atoms_in_HSE06": {"orbital_that_takes_the_carrier": "By Löwdin's projections at x = 0.5 and one k-point, which can make like atoms differ, it has 36% on C5 (mostly p) and 34% on C6 (mostly p), and 6% on the half of the atoms that is furthest from the defect.", "bonds_and_near_distances_that_change_most_Å_from_-2_to_-3": ["C5–B1 2.507 → 2.357", "C6–B1 2.507 → 2.358", "C2–B1 1.584 → 1.636", "C1–B1 1.584 → 1.636", "C3–B1 2.408 → 2.358", "C8–C6 1.513 → 1.483", "C5–C9 1.513 → 1.483", "C3–C7 1.538 → 1.519", "C4–B1 1.618 → 1.636"], "shortest_distances_between_a_vacancy's_neighbours_Å": ["C–B 2.41 → 2.36 (2.52 in the perfect crystal)", "C–B 2.51 → 2.36 (2.52 in the perfect crystal)", "C–B 2.51 → 2.36 (2.52 in the perfect crystal)", "C–C 2.65 → 2.69 (2.52 in the perfect crystal)", "C–C 2.70 → 2.69 (2.52 in the perfect crystal)", "C–C 2.70 → 2.69 (2.52 in the perfect crystal)"], "columns": "atom | place at x = 0, in Å from the defect's middle | move to x = 1, in Å | moments at x = 0 and 1, in μB", "nearest_atoms": ["B1 | -0.43 -0.41 -0.41 | 0.11 0.06 0.06 | 0.01 0.00", "C1 | -1.35 0.46 -1.36 | 0.03 0.01 0.01 | 0.01 0.00", "C2 | -1.35 -1.36 0.46 | 0.03 0.01 0.01 | 0.01 0.00", "C3 | -0.57 1.29 1.29 | 0.00 0.02 0.02 | -0.03 0.00", "C4 | 0.48 -1.35 -1.35 | 0.01 0.00 0.00 | -0.01 0.00", "C5 | 1.39 1.31 -0.56 | -0.05 0.00 -0.03 | 0.33 0.00", "C6 | 1.39 -0.56 1.31 | -0.05 -0.03 0.00 | 0.33 0.00", "C7 | 0.40 2.14 2.14 | 0.00 0.00 0.00 | 0.00 0.00", "C8 | 0.44 -1.37 2.17 | 0.01 -0.02 0.02 | 0.03 0.00", "C9 | 0.44 2.17 -1.37 | 0.01 0.02 -0.02 | 0.03 0.00"]}, "curves_in_HSE06": {"columns": "x | Q in u½Å | the cell's energy in eV above its own minimum, of B_C–v_C(-2) | of B_C–v_C(-3). Brackets mark a point that the curve leaves out, as one charge's electrons are changing their state there or before it, and a dash one that wasn't obtained.", "points": ["-3.38 | -2.29 | 2.602 | 3.770", "-2.50 | -1.70 | 1.407 | 2.371", "-1.67 | -1.13 | 0.609 | 1.347", "-0.82 | -0.56 | 0.145 | 0.620", "0.00 | 0.00 | 0.000 | 0.184", "0.25 | 0.17 | 0.013 | 0.104", "0.50 | 0.34 | 0.051 | 0.046", "0.75 | 0.51 | 0.115 | 0.011", "1.00 | 0.68 | 0.202 | 0.000", "1.87 | 1.27 | (0.417) | 0.141", "2.79 | 1.90 | – | 0.608", "3.70 | 2.51 | – | 1.416", "4.61 | 3.13 | – | 2.624"]}, "host_crystal": {"primitive_cell_Å": ["0.0000 1.7799 -1.7799", "-1.7799 -1.7799 0.0000", "0.0000 1.7799 1.7799"], "supercell_matrix": [[-3, 0, 3], [-3, 0, -3], [-3, -6, -3]], "nearest_image_Å": 10.7, "means_over_directions_in_r²SCAN": {"optical_permittivity": 5.78, "static_permittivity": 5.78}, "masses_of_one_band_and_valley_in_HSE06": {"electron": {"density_of_states": 0.48, "harmonic_mean": 0.37}, "hole": {"density_of_states": 0.61, "harmonic_mean": 0.33}}}, "notes_on_the_results": {"notes_with_values_in_HSE06_unless_they_name_another_method": ["In the search for starts this pair at -2 and -3 lay above its separated parts at every Fermi level, so there it isn't bound, and would last only while they can't move.", "In HSE06, DD-r²SCAN, HISS and r²SCAN the charge correction of B_C–v_C(-3) is large or fits poorly, so the level is less sure.", "In r²SCAN the level lies outside the gap, so one of the two charges would give up its carrier to a band.", "In r²SCAN the carrier changes its orbital on the defect between the minima. The curves keep to one orbital, so barriers beyond that change are less sure."]}, "run_times": ["HSE06 relaxation and search for lower electronic states in our DFT code, 3 runs (215 atoms): 21 to 38 s each on one H100.", "HSE06 in our DFT code: both charges' relaxations, the points of both curves, and the searches for lower electronic states (215 atoms): 215 s on one H100.", "HSE06 relaxation of the perfect supercell, and band edges in the primitive cell, in our DFT code (216 atoms): 9 s on one H200.", "HSE06 electron–phonon couplings with the band edges in our DFT code (215 atoms): 118 s on one H100.", "DD-r²SCAN in our DFT code: both charges' relaxations, the points of both curves, and the searches for lower electronic states (215 atoms): 300 s on one H100.", "DD-r²SCAN relaxation of the perfect supercell, and band edges in the primitive cell, in our DFT code (216 atoms): 15 s on one H200.", "HISS in our DFT code: both charges' relaxations, the points of both curves, and the searches for lower electronic states (215 atoms): 271 s on one H100.", "HISS relaxation of the perfect supercell, and band edges in the primitive cell, in our DFT code (216 atoms): 27 s on one H200.", "r²SCAN in our DFT code: both charges' relaxations, the points of both curves, and the searches for lower electronic states (215 atoms): 1,702 s on 32 vCPUs (AMD EPYC 9755).", "r²SCAN relaxation of the perfect supercell, and band edges in the primitive cell, in our DFT code (216 atoms): 27 s on 32 vCPUs (Intel Xeon)."]}